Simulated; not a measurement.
{"formula": "Ba6GaN", "space_group": "R-3", "property": "plasma frequency and Fermi velocity", "method": {"name": "r²SCAN", "program": "The DFT code and BoltzTraP2 26.3.1", "known_error": "In our tests on 28 metals, its plasma frequencies missed the measured ones by 13% in the median and were mostly too high, most of all in the magnets Fe and FeSn, at 1.7 and 2.6 times the measured."}, "notes": ["BoltzTraP2 interpolated the bands from 294 irreducible k-points. The sums over the Fermi surface are at 300 K, without spin–orbit coupling. The plasma frequency is Drude's, unscreened. All electrons are taken to have one mean free path λ, which isn't calculated. Correlations that make electrons heavier are left out.", "These are the figures of the magnetic order that is given, and can change much with that order."], "caution": "Some of these results are doubtful; see the notes after them.", "structure": {"cell": {"a": 7.768, "c": 21.518}, "sites": [["Ba", "18f", 0.0118, 0.2969, 0.4234], ["Ga", "3a", 0, 0, 0], ["N", "3b", 0, 0, 0.5]], "relaxed_in": "r²SCAN", "starting_structure": "a calculated one from the Alexandria database"}, "values": {"plasma_frequency_eV": 0.59, "rms_fermi_velocity_1e5_m_per_s": 1.73, "resistivity_times_mean_free_path_1e-16_ohm_m2": 266, "lowest_plasma_frequency_eV": 0.54, "highest_plasma_frequency_eV": 0.69, "resistivity_times_mean_free_path_along_best_axis_1e-16_ohm_m2": 207, "resistivity_times_mean_free_path_along_worst_axis_1e-16_ohm_m2": 311}, "ground_state": {"method": "r²SCAN", "program": "dft", "energy_above_hull_meV_per_atom": null, "magnetic_order": "antiferromagnetic"}, "notes_on_the_results": {"notes": ["The plasma frequency is 0.54 eV in the ab plane and 0.69 along c, with a root mean square of 0.59. On their own k-mesh, these sums have 0.21 states per eV and atom at the Fermi level.", "The resistivity times λ is 311 × 10⁻¹⁶ Ω m² in the ab plane and 207 along c, with a harmonic mean of 266.", "In this method it has few carriers, whose number rests on a slight overlap of the bands, so these figures are only rough.", "The remaining notes are on the crystal's structure and ground state.", "Each spin is spread over several atoms or lies between them. The spin density's absolute value adds up to 3.23 μB per formula unit, and the moments within atomic spheres, without their signs, to 0.20. The state that counts as parallel spins has a net moment of 1.89 μB per formula unit. DFT often gives a metal weak moments that the real one lacks, so this one's may not be real."]}, "run_times": {"this_property": ["r²SCAN single point with band energies, 5 runs (8 atoms, 320 k-points, spin-polarised): from 2.3 min (bands at 40 k-points) to 5.6 min (bands at 320 k-points) on 4 vCPUs (Intel Xeon), summing to 23 min.", "BoltzTraP2, band interpolation and Boltzmann transport, 3 runs (8 atoms, 12 bands): from 5 s (40 irreducible k-points) to 6 s (294 irreducible k-points) on 4 vCPUs (AMD EPYC), summing to 17 s.", "Together these used 94 vCPU-minutes."]}}